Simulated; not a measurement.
{"formula": "WO2(TeO3)", "space_group": "Cc", "property": "band gap under pressure", "method": {"name": "r²SCAN, from cells of slightly less and more volume with the shape and atoms relaxed, at 0 K", "program": "dft", "known_error": "In our tests of r²SCAN on nine mostly stiff crystals without moments, the gap's dE/d ln V was on average 1.0 eV from the measured one and its dE/dP 7 meV per GPa, though a soft crystal's error per GPa can be many times that."}, "notes": ["The slopes leave out spin–orbit coupling, which can change them.", "The remaining notes are on the crystal's structure and ground state.", "The gap in r²SCAN is typically 20 to 30% too narrow, by our tests."], "values": {"gap_slope_with_pressure_meV_per_GPa": -73.9, "gap_slope_with_log_volume_eV": 3.52, "least_direct_gap_slope_with_log_volume_eV": 2.76, "hydrostatic_bulk_modulus_GPa": 47.6}, "structure": {"cell": {"a": 8.432, "b": 6.628, "c": 7.568, "beta": 110.94}, "sites": [["W", "4a", 0, 0.0067, 0], ["Te", "4a", 0.0165, 0.4672, 0.7432], ["O", "4a", 0.0249, 0.2836, 0.5506], ["O", "4a", 0.2176, 0.0424, 0.0532], ["O", "4a", 0.2494, 0.446, 0.8841], ["O", "4a", 0.4468, 0.2216, 0.3912], ["O", "4a", 0.4859, 0.4298, 0.7228]], "relaxed_in": "r²SCAN", "starting_structure": "a calculated one from the Alexandria database"}, "ground_state": {"method": "r²SCAN", "program": "dft", "energy_above_hull_meV_per_atom": 47, "band_gap_eV": 2.74, "band_gap_with_spin_orbit_eV": 2.71, "magnetic_order": "none"}, "notes_on_the_results": {"notes": ["With 2% less and more volume (steps of 0.02 in ln V), and the shape and atoms relaxed, the pressure changes by +0.99 and −0.92 GPa, which is a bulk modulus of 47.6 GPa. Each 1% of volume changes a by 0.59%, b by 0.30% and c by 0.12%, and the angles too.", "The r²SCAN gap changes by −75 meV when squeezed and by +66 meV when stretched, so dE/d ln V is 3.52 eV and dE/dP is −73.9 meV per GPa.", "The least direct gap changes by −60 meV when squeezed and by +51 meV when stretched, so its dE/d ln V is 2.76 eV and its dE/dP is −57.9 meV per GPa."]}, "run_times": {"this_property": ["r²SCAN relaxation in a fixed cell, 9 runs (14 atoms, 196 k-points): from 18 s (4 steps) to 32 s (6 steps) on 16 vCPUs, summing to 4.0 min.", "r²SCAN single point with band energies, 3 runs (14 atoms, 48 k-points, bands at 52 k-points): 17 to 21 s each on 4 vCPUs (AMD EPYC), summing to 57 s.", "Together these used 67 vCPU-minutes."]}}